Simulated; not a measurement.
{"formula": "Ga6Al", "space_group": "P4/nbm", "property": "electric field gradients and quadrupole couplings", "method": {"name": "r²SCAN", "program": "dft", "known_error": "In our tests on 74 crystals, 83 quadrupole couplings of various elements lay typically 10% from the measured ones, and within 25% four times in five, though small ones can be far off."}, "notes": ["The gradients are for atoms at rest. Vzz is the tensor's principal value of largest size. A coupling is the size of eQVzz/h, for the isotope's tabulated quadrupole moment Q (Stone, IAEA, INDC(NDS)-0833, 2021). A site's number counts its element's sites in the structure's order."], "caution": "Some of these results are doubtful; see the notes after them.", "structure": {"origin_choice": 2, "cell": {"a": 6.248, "c": 6.797}, "sites": [["Ga", "4g", 0.25, 0.25, 0.179], ["Ga", "8m", 0.0902, 0.9098, 0.3464], ["Al", "2c", 0.75, 0.25, 0]], "relaxed_in": "r²SCAN", "starting_structure": "a calculated one from the Alexandria database"}, "values": {"sites": {"Ga1": {"Vzz_1e21_V_per_m2": -4.04, "asymmetry": 0.0, "isotope": "69Ga", "quadrupole_coupling_size_MHz": 16.7, "highest_NQR_line_MHz": 8.35}, "Ga2": {"Vzz_1e21_V_per_m2": 3.92, "asymmetry": 0.96, "isotope": "69Ga", "quadrupole_coupling_size_MHz": 16.2, "highest_NQR_line_MHz": 9.26}, "Al": {"Vzz_1e21_V_per_m2": -2.72, "asymmetry": 0.0, "Vzz_axis": "along c", "isotope": "27Al", "quadrupole_coupling_size_MHz": 9.64, "highest_NQR_line_MHz": 2.89}}}, "ground_state": {"method": "r²SCAN", "program": "dft", "energy_above_hull_meV_per_atom": 148, "magnetic_order": "none"}, "notes_on_the_results": {"notes": ["By Löwdin's projections, Al's p orbital along the axis of Vzz holds 0.61 electrons, and the two across it 0.46 each on average. These counts move charge from anions to cations, so they compare only between sites with like neighbours, and to about 0.03 electron. In our tests an imbalance of under 0.2 electron followed the gradient poorly.", "At Ga1 and Ga2, a coarser mesh of k-points may change the gradient by up to a quarter, or by 0.04 × 10²¹ V/m² where it is small.", "Where the asymmetry is near 1, Vzz's sign and axis say little.", "The remaining notes are on the crystal's structure and ground state.", "The crystal's relaxation moved far from the starting structure."]}, "run_times": {"this_property": ["r²SCAN single point with electric field gradients (14 atoms, 700 k-points): 14 s on 16 vCPUs (Intel Xeon).", "r²SCAN single point with electric field gradients (14 atoms, 320 k-points): 31 s on 4 vCPUs (Intel Xeon).", "r²SCAN single point (14 atoms, 320 k-points): 49 s on 4 vCPUs (Intel Xeon).", "Together these used 9.1 vCPU-minutes."]}}